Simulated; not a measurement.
{"formula": "La3Ga5SnO14", "space_group": "P321", "property": "surface energy and band edges", "of": {"face": "(1 0 -1 0)", "terminations": ["Ga, with O at 0.13 Å beneath it as cut", "O, with GaO at 0.16 Å beneath it as cut"]}, "method": {"name": "r²SCAN on a slab, with HSE06 for the band edges that are marked so", "program": "dft", "known_error": "In our tests on ten faces, ionisation energies were on average 0.4 eV off in HSE06 and 0.8 in r²SCAN, and up to 1.1 and 1.7 too low (MgO), and seven faces' affinities 0.3 and 0.4 eV off on average, and up to 0.9 and 1.2; the surface energy is untested."}, "notes": ["The band edges are the crystal's own, and leave out the face's states in the gap, which either side may hold.", "The cut breaks 11.7 La–O (2.44 to 2.92 Å) and 7.0 Ga–O (1.85 to 1.87 Å) bonds per nm², for the two new faces together.", "The slab's two sides differ, so its energy and stress are their means, and any pair of numbers is in the order of the terminations.", "The slab is bare and stoichiometric. A learned potential (PET-OMat) chose its cut and starting positions, from which r²SCAN relaxed it, with its middle held. A reconstruction may have been missed.", "The values leave out spin–orbit coupling.", "The remaining notes are on the crystal's structure and ground state.", "The gap in r²SCAN is typically 20 to 30% too narrow, by our tests."], "caution": "Some of these results are doubtful; see the notes after them.", "structure": {"cell": {"a": 8.281, "c": 5.167}, "sites": [["La", "3e", 0.4279, 0, 0], ["Ga", "2d", "1/3", "2/3", 0.4697], ["Ga", "3f", 0.7558, 0, 0.5], ["Sn", "1a", 0, 0, 0], ["O", "2d", "1/3", "2/3", 0.8191], ["O", "6g", 0.0828, 0.2266, 0.7585], ["O", "6g", 0.147, 0.6886, 0.3049]], "relaxed_in": "r²SCAN", "starting_structure": "a measured one from the Crystallography Open Database", "slab": {"atoms": 69, "thickness_A": 21.5, "surface_cell": {"a": 5.17, "b": 8.28, "gamma": 90.0}}}, "values": {"mean_surface_energy_J_per_m2": 1.28, "ionisation_energy_eV": [7.99, 7.01], "electron_affinity_eV": [3.87, 2.89], "ionisation_energy_hse06_eV": [8.76, 7.74], "electron_affinity_hse06_eV": [3.58, 2.57], "filled_surface_states_above_valence_top_eV": 0.99, "mean_tensile_surface_stress_averaged_over_directions_N_per_m": -1.2, "outer_atoms_move_out_from_slab_middle_A": [{"Ga": -0.53}, {"O": -1.33}]}, "ground_state": {"method": "r²SCAN", "program": "dft", "energy_above_hull_meV_per_atom": 0, "magnetic_order": "none"}, "notes_on_the_results": {"notes": ["Relaxing forms new Ga–O bonds of 1.94 Å in place of severed ones.", "It moves O atoms by up to 1.7 Å, so the values are of a face that has rearranged, and may no longer end as it was cut."]}, "run_times": {"this_property": ["The learned potential PET-OMat, first guess at the structure, which DFT may not use (23 atoms): 9 s on 4 vCPUs (AMD EPYC).", "The learned potential PET-OMat, screening and relaxations of candidate slabs, 4 runs: from 78 s (at most 128 atoms, 1 face) to 6.5 min (at most 128 atoms, 12 faces) on 16 vCPUs, summing to 13 min.", "r²SCAN single point, 18 runs: from 13 s (46 atoms, 6 k-points, cell with vacuum) to 10 min (138 atoms, 36 k-points, cell with vacuum) on 16 vCPUs (AMD EPYC), summing to 57 min.", "r²SCAN single point, 2 runs (23 atoms): 24 s (54 k-points) and 66 s (108 k-points) on 4 vCPUs (AMD EPYC).", "r²SCAN single point, 2 runs (23 atoms): 31 s (72 k-points) and 39 s (48 k-points) on 4 vCPUs.", "r²SCAN single point (92 atoms, 9 k-points, cell with vacuum): 72 s on 16 vCPUs (Intel Xeon).", "r²SCAN relaxation in a fixed cell (92 atoms, 4 k-points, cell with vacuum, 8 steps): 2.1 min on 16 vCPUs (AMD EPYC).", "r²SCAN relaxation in a fixed cell, 5 runs (cell with vacuum): from 46 s (69 atoms, 4 k-points, 7 steps) to 2.8 min (138 atoms, 4 k-points, 10 steps) on 16 vCPUs (AMD EPYC), summing to 7.4 min.", "r²SCAN single point with band energies, 3 runs (cell with vacuum): from 95 s (69 atoms, 12 k-points, bands at 29 k-points) to 4.6 min (138 atoms, 9 k-points, bands at 14 k-points) on 16 vCPUs (AMD EPYC), summing to 10 min.", "r²SCAN single point with band energies (23 atoms, 36 k-points, bands at 1 k-point): 13 s on 4 vCPUs (AMD EPYC).", "HSE06 single point with band energies (23 atoms, 36 k-points, bands at 1 k-point): 47 s on 16 vCPUs (AMD EPYC).", "HSE06 single point, 2 runs (cell with vacuum): 70 s (46 atoms, 6 k-points) and 3.9 min (92 atoms, 4 k-points) on 16 vCPUs (AMD EPYC).", "Together these used 26 vCPU-hours.", "These runs were for 5 cuts of its faces together."]}}